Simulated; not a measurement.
{"formula": "MgHg4Te5", "space_group": "I-4m2", "property": "Pockels effect", "method": {"name": "r²SCAN perturbation theory for χ⁽²⁾, the Raman tensors and the Born charges, and r²SCAN+rVV10 finite displacements for the vibrations at Γ, in a clamped cell at 0 K and at low optical frequency", "program": "The DFT code, with our own scripts for combining those by Veithen, Gonze and Ghosez's formula", "known_error": "The error of these figures isn't known, since our tests against measurement counted no such run."}, "notes": ["The remaining notes are on the crystal's structure and ground state.", "With spin–orbit coupling a gap in r²SCAN+rVV10 is usually too narrow, so it needn't be nearer the real one than the gap without."], "caution": "Some of these results are doubtful; see the notes after them.", "values": {"largest_r_pm_per_V": null, "largest_n3r_pm_per_V": null, "largest_n3r_over_the_permittivity_along_the_field_pm_per_V": null}, "structure": {"cell": {"a": 4.612, "c": 32.401}, "sites": [["Mg", "2a", 0, 0, 0], ["Hg", "4e", 0, 0, 0.1996], ["Hg", "4e", 0, 0, 0.401], ["Te", "2c", 0, 0.5, 0.25], ["Te", "4f", 0, 0.5, 0.0481], ["Te", "4f", 0, 0.5, 0.6493]], "relaxed_in": "r²SCAN+rVV10", "starting_structure": "a calculated one from the Materials Project"}, "ground_state": {"method": "r²SCAN+rVV10", "program": "dft", "energy_above_hull_meV_per_atom": 7, "magnetic_order": "none"}, "notes_on_the_results": {"notes": ["This run failed a check, so its figures are only in these notes, as calculated, and aren't given as values. In r²SCAN+rVV10 the gap is only 0.10 eV, under our limit of 0.3 eV, below which a response of third order may be far off. In r²SCAN+rVV10 the least direct gap is only 0.10 eV, under our limit of 0.7 eV, below which a response of third order depends strongly on the gap, and may not be converged. In r²SCAN+rVV10 the least direct gap is only 0.10 eV, under our limit of 0.3 eV, below which the response to a field may not be converged.", "The electrons' response keeps r²SCAN's own gap, which is about 0.1 eV on its k-mesh, though a mesh can miss the band edges. The cell is clamped, as above its acoustic resonances, so the part that a piezoelectric strain adds is left out.", "r in pm/V, with its electrons' and its ions' parts in brackets, and x, y and z along a, b and c: r₅₁ = +18.0 (+16.7, +1.39), r₁₃ = +13.2 (+14.3, −1.16), and symmetry gives the rest.", "The largest coefficient for any polarisation of the light and direction of the field is 19.4 pm/V, for light polarised at θ = 49° from z and φ = 0° from x, and a field at θ = 67° from z and φ = 0° from x. The clamped permittivity along that field is 20.5.", "Of that coefficient, taken as positive, the electrons give +18.4 pm/V and the ions +1.00. The ions' largest parts come from the vibrations at 35 cm⁻¹ (+3.05 pm/V, with its kinetic energy 74% on Te, 15% on Mg and 12% on Hg) and 109 cm⁻¹ (−1.29 pm/V, with 66% on Te and 34% on Hg).", "The electrons' refractive index n at low frequency is 3.677 for light polarised across c and 3.408 along it. A field E changes the refractive index n by −n³rE/2.", "The product n³r reaches 879 pm/V, for about the same light and field as r.", "The ratio of n³r to the clamped permittivity along the field reaches 44.2 pm/V, for light polarised at θ = 58° from z and φ = 0° from x, and a field at θ = 49° from z and φ = 0° from x. There n is 3.595, the clamped permittivity is 19.4, and r is 18.4 pm/V, of which the electrons give +18.0 pm/V and the ions +0.39. The ions' largest parts come from the vibrations at 35 cm⁻¹ (+2.26 pm/V, with its kinetic energy 74% on Te, 15% on Mg and 12% on Hg) and 109 cm⁻¹ (−0.95 pm/V, with 66% on Te and 34% on Hg).", "Spin–orbit coupling, which this response leaves out, closes the crystal's calculated gap, and if it closes the real one these values don't hold.", "The remaining notes are on the crystal's structure and ground state.", "In r²SCAN+rVV10, a gap as narrow as this crystal's is often half the real one, or less."]}, "run_times": {"this_property": ["r²SCAN DFPT Raman tensors and χ⁽²⁾ with their ground state (10 atoms, 25 k-points, 1,600-point k-mesh for the density and further k-points of its own for the field's response): 29 min on 16 vCPUs (AMD EPYC).", "r²SCAN+rVV10 finite-difference Γ-point phonons with their ground state (10 atoms, 128 k-points): 1.9 min on 16 vCPUs (AMD EPYC).", "r²SCAN DFPT permittivity and Born charges with their ground state (10 atoms, 128 k-points, 968-point k-mesh for the density and further k-points of its own for the field's response): 1.8 min on 16 vCPUs (AMD EPYC).", "Together these used 8.7 vCPU-hours."]}}